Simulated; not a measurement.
{"formula": "Sb2TeS2", "space_group": "R3m", "property": "refractive index and optical absorption", "method": {"name": "r²SCAN with spin–orbit coupling, by independent particles, with the shift that would give HSE06's gap without the coupling, and without excitons, local fields or phonons", "program": "dft", "known_error": "In our tests it missed 15 measured gaps of compounds of Tl, Pb or Bi by 0.4 eV on average, mostly too low, and eight refractive indices were 4% too high."}, "notes": ["Each transition is smeared by 0.1 eV, which limits how well an onset is placed.", "Local fields would lower the index and the absorption most for light polarised perpendicular to its layers. In our tests on four layered semiconductors, that index less the one within the layers was 0.2 to 0.6 too high, so a large birefringence may be half the real one, and a small one many times too small or of the wrong sign.", "The onsets share the error of HSE06's gap. In our tests on 150 semiconductors to which it gave 1 to 4 eV, HSE06 missed the measured gap by 0.3 eV on average, and was up to about 1 eV too narrow in ionic ones.", "The remaining notes are on the crystal's structure and ground state.", "Without spin–orbit coupling, a narrow gap in r²SCAN+rVV10 of a compound of Sb, Te, Hg or Tl can be too wide as well as too narrow.", "With spin–orbit coupling a gap in r²SCAN+rVV10 is usually too narrow, so it needn't be nearer the real one than the gap without."], "values": {"refractive_index_at_long_wavelengths": 4.74, "electronic_permittivity": 22.5, "refractive_index_at_589_nm": 5.47, "refractive_index_at_589_nm_by_polarisation": {"across c": 5.7, "along c": 5.16}, "birefringence_at_long_wavelengths": 0.638, "birefringence_at_589_nm": 0.544, "abbe_number": null, "onset_of_direct_absorption_at_1_per_μm_eV": 0.75, "onset_above_band_gap_eV": 0.02, "onset_of_direct_absorption_at_10_per_μm_eV": 1.26, "direct_absorption_at_589_nm_per_μm": 58, "efficiency_of_an_ideal_solar_cell_0.5_μm_thick_by_direct_absorption_percent": 23.5}, "structure": {"cell": {"a": 4.026, "c": 28.718}, "sites": [["Sb", "3a", 0, 0, 0], ["Sb", "3a", 0, 0, 0.2121], ["Te", "3a", 0, 0, 0.3958], ["S", "3a", 0, 0, 0.6048], ["S", "3a", 0, 0, 0.8312]], "relaxed_in": "r²SCAN+rVV10", "starting_structure": "a calculated one from the Alexandria database"}, "ground_state": {"method": "r²SCAN+rVV10", "program": "dft", "energy_above_hull_meV_per_atom": 43, "magnetic_order": "none"}, "notes_on_the_results": {"notes": ["Every transition is moved up by 0.18 eV, which without the coupling would make the least direct gap 1.06 eV, as in HSE06. The coupling narrows r²SCAN's least direct gap by 0.31 eV, to 0.57 eV, which the shift makes 0.75 eV. It narrows r²SCAN's band gap by 0.32 eV, and the same change turns the 1.05 eV in HSE06 into 0.73 eV.", "Some polarisation reaches 1 per μm at 0.75 eV, and at 0.88 eV all of them do, a spread of 0.13 eV. By axis, it is first reached at 0.75 eV across c and 0.88 eV along c.", "Up to 8 eV, the mean ε₂, smoothed, has a peak of 33 at 2.8 eV.", "Light of 589 nm lies above the direct gap, so the index there is the real part of a complex one, which we haven't tested and which can change fast with the wavelength. The mean index doesn't rise from 656 nm to 486, where it is 5.84 and 4.82, so it has no Abbe number.", "Sunlight (AM1.5G) offers 58.8 mA/cm² above the band gap of 0.73 eV, of which a film 500 nm thick on a mirror, with no reflection at its front, absorbs 56.3. With only the radiative loss of a perfect absorber with that gap, a film's efficiency would be 23.5%.", "Without the coupling, by the same functional and shift, absorption would reach 1 per μm at 1.06 eV, which is 0.01 eV above its band gap of 1.05 eV; at 589 nm the absorption would be 53 per μm and the index 5.73; a film's efficiency would be 31.6%."]}, "run_times": {"this_property": ["r²SCAN single point, 2 runs (5 atoms): 4 s (100 k-points) and 11 s (392 k-points) on 4 vCPUs (AMD EPYC).", "r²SCAN single point with band energies, 6 runs (5 atoms, 200 k-points): from 8 s (bands at 38 k-points) to 21 s (bands at 104 k-points) on 4 vCPUs, summing to 76 s.", "HSE06 single point with band energies (5 atoms, 121 k-points, bands at 6 k-points): 49 s on 16 vCPUs (AMD EPYC).", "r²SCAN+SOC single point with band energies (5 atoms, 121 k-points, with a search for the band edges): 27 s on 16 vCPUs (AMD EPYC).", "r²SCAN+SOC single point with independent-particle optics (5 atoms, 200 k-points, 5,400-point k-mesh for the optics, 50 empty bands): 3.5 min on 16 vCPUs (AMD EPYC).", "r²SCAN single point with independent-particle optics (5 atoms, 200 k-points, 5,400-point k-mesh for the optics, 25 empty bands): 33 s on 16 vCPUs (AMD EPYC).", "r²SCAN single point with independent-particle optics (5 atoms, 338 k-points, 25 empty bands): 7.0 min on 4 vCPUs (AMD EPYC).", "Together these used 2.0 vCPU-hours."]}}